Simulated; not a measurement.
{"formula": "FeRh2Ir8", "space_group": "C2/m", "property": "orbital make-up of the electronic states", "method": {"name": "r²SCAN, with Löwdin's projections of the states", "program": "our DFT code", "known_error": "In our tests on 61 crystals, our DFT code and VASP agreed within 0.05 eV on a centre and 1 point on a share nine times in ten, but another choice of orbitals often changes a share by 10 to 60% of itself, and typically moves a centre by 0.1 eV, or by 0.3 for an early metal's d and 0.7 for a metal's p."}, "notes": ["Our DFT code projects the states on free atoms' orbitals, made orthogonal by Löwdin's method, and our own script averages over energy, so counts and shares are approximate.", "A shell's centre is the mean energy of the middle 80% of its filled states, over all its element's atoms, and its marks are the means around their 10% and 90% points. Its count includes its share of the bonds, so a formally empty shell has one too.", "Energies are from the Fermi level, and states are counted down to −12 eV. A shell may have gaps between its marks, so its centre is a mean and needn't be a level. Weight in a distant band can pull a mark far out, and the centre too.", "Densities of states are of both spins, and are converged to about 5%, except beside narrow peaks and in dips. Those at the Fermi level are averaged over about 0.1 eV, so beside a steep edge they take in its tail.", "The rest of the states lies in shells that aren't named, such as most elements' outer s, or in no orbital, as between the atoms. Most metals' empty p shells aren't projected on, so their neighbours' counts and shares take in part of that weight.", "These states are calculated without spin–orbit coupling, which would split Ir 5d.", "The remaining notes are on the crystal's structure and ground state.", "r²SCAN puts the magnetic metals Cr, Fe and Co too low in energy beside many of their compounds, so one that has been made can seem unstable, most of all where that element is among its competing phases.", "r²SCAN can give a metal moments that are too large, or that the real one lacks, and can choose the wrong order."], "values": {"filled_shells": {"Fe 3d": {"electrons_per_atom": 6.5, "centre_eV": -3.54, "lower_mark_eV": -5.9, "upper_mark_eV": -0.9}, "Rh 4d": {"electrons_per_atom": 8.2, "centre_eV": -3.33, "lower_mark_eV": -6.3, "upper_mark_eV": -0.8}, "Ir 5d": {"electrons_per_atom": 7.8, "centre_eV": -3.79, "lower_mark_eV": -6.6, "upper_mark_eV": -0.9}}, "states_at_the_fermi_level_per_eV_per_atom": 0.95, "mean_states_per_eV_per_atom_in_ranges_from_the_fermi_level": {"−1.5 to 0 eV": 1.01, "−0.3 to 0 eV": 1.0, "0 to 0.3 eV": 0.91, "0 to 1.5 eV": 1.06}, "shares_at_the_fermi_level_percent": {"Ir 5d": 66, "Rh 4d": 21, "Fe 3d": 7, "the rest": 6}, "states_at_the_fermi_level_per_eV_per_atom_of_its_element": {"Fe 3d": 0.69, "Rh 4d": 1.13, "Ir 5d": 0.87}}, "structure": {"cell": {"a": 13.775, "b": 3.823, "c": 6.041, "beta": 105.24}, "sites": [["Fe", "2a", 0, 0, 0], ["Rh", "4i", 0.2726, 0, 0.3614], ["Ir", "4i", 0.0903, 0, 0.4542], ["Ir", "4i", 0.1806, 0, 0.9081], ["Ir", "4i", 0.3641, 0, 0.8192], ["Ir", "4i", 0.4557, 0, 0.2701]], "relaxed_in": "r²SCAN", "starting_structure": "a calculated one from the Alexandria database"}, "ground_state": {"method": "r²SCAN", "program": "our DFT code", "energy_above_hull_meV_per_atom": 19, "magnetic_order": "antiferromagnetic"}, "notes_on_the_results": {"notes": ["Within 1.5 eV of the Fermi level the density of states, per eV and atom and averaged over about 0.1 eV, is highest (1.20) at +1.20 eV. Within 1.5 eV of the Fermi level it is lowest (0.89) at +0.10 eV."]}, "run_times": {"this_property": ["Our DFT code, r²SCAN single point with density of states (22 atoms, 10×10×10 k-mesh, 18×18×18 k-mesh for the density of states, spin-polarised): 46 min on 16 vCPUs (AMD EPYC)."]}}